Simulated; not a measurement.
{"formula": "NaSrCrH6", "space_group": "F-43m", "property": "effective masses", "method": {"name": "r²SCAN without spin–orbit coupling or phonons, as the bare bands' conductivity masses, averaged over each edge's carriers at 300 K", "program": "The DFT code and BoltzTraP2 26.3.1", "known_error": "We have no test on magnets or on bands as narrow as its holes', whose masses depend strongly on the functional, and whose real carriers often hop as small polarons."}, "notes": ["The distance to the next band is the least at one k-point, among the states within 0.1 eV of the edge.", "The masses are averaged over magnetic domains.", "The moments are held in their order, which a real crystal may have lost at 300 K. Another order, even of nearly the same energy, can halve or double a heavy mass.", "Values are capped at 50 mₑ. A heavier mass is only rough, and the interpolation's noise can make it far too light.", "The remaining notes are on the crystal's structure and ground state.", "r²SCAN can choose the wrong magnetic order, or give one to a crystal that really has none."], "caution": "The crystal's structure or ground state is in some doubt; see the notes after the results.", "structure": {"cell": {"a": 7.493}, "sites": [["Na", "4a", 0, 0, 0], ["Sr", "4b", 0.5, 0.5, 0.5], ["Cr", "4c", 0.25, 0.25, 0.25], ["H", "24g", 0.0214, 0.25, 0.25]], "relaxed_in": "r²SCAN", "starting_structure": "a calculated one, made by putting other elements into a structure from the Materials Project or the Crystallography Open Database and relaxing it with the learned potential PET-OMat"}, "values": {"electron_mass_mₑ": 1.8, "electron_density_of_states_mass_mₑ": 2.7, "effective_density_of_conduction_states_at_300_K_per_cm3": 1.1e+20, "distance_to_the_next_conduction_band_of_its_spin_eV": 0.39, "hole_mass_mₑ": "over 50", "hole_density_of_states_mass_mₑ": 32, "effective_density_of_valence_states_at_300_K_per_cm3": 4.6e+21, "distance_to_the_next_valence_band_of_its_spin_eV": 0.0}, "ground_state": {"method": "r²SCAN", "program": "dft", "energy_above_hull_meV_per_atom": 0, "magnetic_order": "antiferromagnetic"}, "notes_on_the_results": {"notes": ["Holes: 80 mₑ in all directions. Their density-of-states mass, with all bands and valleys, is 32.5 mₑ. At the edge's own wavevector, the next band of its spin lies 0.06 eV lower. Among the states within 0.1 eV of the edge, that vertical distance falls to zero.", "The magnetic cell is twice as large as the crystal's primitive cell. That folds the bands, so the next band can be the same one, brought from another wavevector.", "The remaining notes are on the crystal's structure and ground state.", "Without a U, the gap in r²SCAN of a compound with moments on an open d shell can be several times too narrow."]}, "run_times": {"this_property": ["r²SCAN single point with band energies, 5 runs (18 atoms, 256 k-points, spin-polarised): from 11 s (bands at 134 k-points) to 46 s (bands at 320 k-points) on 16 vCPUs, summing to 2.2 min.", "BoltzTraP2, band interpolation and Boltzmann transport (18 atoms, 12 bands, 216 irreducible k-points): 7 s on 4 vCPUs (AMD EPYC).", "Together these used 35 vCPU-minutes."]}}